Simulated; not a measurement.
{"formula": "MnFeSi2O6", "space_group": "C2/c", "property": "surface energy and band edges", "of": {"face": "(0 1 0)", "termination": "half a plane of Fe, with 2 O at 0.12 Å beneath it as cut"}, "method": {"name": "r²SCAN+U (U = 1.7 eV on Mn and 2.5 eV on Fe) on a slab, with HSE06 for the band edges that are marked so", "program": "dft", "known_error": "Magnets with a gap are untested, and on ten faces of other crystals ionisation energies were on average 0.8 eV too low in r²SCAN and 0.4 eV off in HSE06, and up to 1.7 and 1.1 too low. No slab in those tests had a U."}, "notes": ["The slab was started in the crystal's magnetic order, and no other was tried at the face.", "The band edges are the crystal's own, and leave out the face's states in the gap.", "The moments are sizes, for each element's outermost atoms, however deep those lie. Each is within a sphere whose radius is about 0.4 of its atom's shortest bond, so a change in that bond at the face changes the value by that alone.", "The cut leaves half of one plane on each side, and a face that ends in a whole plane can have very different values.", "The cut breaks 8.1 Fe–O (2.12 Å) and 8.1 Mn–O (2.17 Å) bonds per nm², for the two new faces together.", "The slab is bare and stoichiometric. A learned potential (PET-OMat) chose its cut and starting positions, from which r²SCAN+U relaxed it, with its middle held. A reconstruction may have been missed.", "The remaining notes are on the crystal's structure and ground state.", "In our tests on oxides, the gap in r²SCAN with a U missed measured ones by 0.5 eV on average, and was about as often too wide as too narrow.", "r²SCAN+U can choose the wrong magnetic order, or give one to a crystal that really has none."], "caution": "Some of these results are doubtful; see the notes after them.", "values": {"surface_energy_J_per_m2": 0.88, "ionisation_energy_eV": 5.87, "electron_affinity_eV": 2.83, "ionisation_energy_hse06_eV": 6.15, "electron_affinity_hse06_eV": 2.4, "gap_at_face_eV": 2.54, "empty_surface_states_below_conduction_bottom_eV": 0.5, "tensile_surface_stress_averaged_over_directions_N_per_m": 1.4, "outer_atoms_move_out_from_slab_middle_A": {"Fe": -0.32}, "moment_within_spheres_of_topmost_atoms_μB": {"Fe": 3.18, "Mn": 4.0}, "their_moment_within_spheres_in_the_crystal_μB": {"Fe": 3.32, "Mn": 4.23}}, "structure": {"cell": {"a": 9.852, "b": 9.311, "c": 5.318, "beta": 109.41}, "sites": [["Mn", "4e", 0, 0.1013, 0.25], ["Fe", "4e", 0, 0.7487, 0.25], ["Si", "8f", 0.1992, 0.4157, 0.2313], ["O", "8f", 0.1213, 0.2646, 0.1258], ["O", "8f", 0.1261, 0.0875, 0.6613], ["O", "8f", 0.1464, 0.5265, 0.9754]], "relaxed_in": "r²SCAN+U (U = 1.7 eV on Mn and 2.5 eV on Fe)", "starting_structure": "a calculated one from the Alexandria database", "slab": {"atoms": 100, "thickness_A": 23.3, "surface_cell": {"a": 5.32, "b": 9.51, "gamma": 102.4}}}, "ground_state": {"method": "r²SCAN+U", "program": "dft", "energy_above_hull_meV_per_atom": 3, "magnetic_order": "antiferromagnetic"}, "notes_on_the_results": {"notes": ["In HSE06 the crystal and the slab may have their open shells in different states, so its band edges are less sure.", "In the slab's middle, the orbitals that have a U started from the crystal's own filling. Near its faces they went on from a thinner slab's, which had started from that too. The free atoms were slightly shaken. Some or all of the outer Fe ions ended in another filling than the crystal's. The outer ions' other fillings weren't searched, and one may lie lower.", "The remaining notes are on the crystal's structure and ground state.", "The crystal's relaxation moved far from the starting structure."]}, "run_times": {"this_property": ["The learned potential PET-OMat, first guess at the structure, which DFT may not use (20 atoms): 9 s on 4 vCPUs (AMD EPYC).", "The learned potential PET-OMat, screening and relaxations of candidate slabs, 4 runs: from 2.0 min (at most 96 atoms, 1 face) to 14 min (at most 96 atoms, 12 faces) on 16 vCPUs (AMD EPYC), summing to 25 min.", "r²SCAN+U relaxation in a fixed cell, 9 runs (spin-polarised): from 22 s (20 atoms, 72 k-points, 5 steps) to 7.6 min (100 atoms, 8 k-points, cell with vacuum, 7 steps) on 16 vCPUs, summing to 22 min.", "r²SCAN+U single point, 2 runs (20 atoms, spin-polarised): 33 s (45 k-points) and 54 s (48 k-points) on 4 vCPUs (Intel Xeon).", "r²SCAN+U single point, 10 runs (spin-polarised): from 9 s (20 atoms, 72 k-points) to 84 s (100 atoms, 12 k-points, cell with vacuum) on 16 vCPUs, summing to 7.4 min.", "r²SCAN+U single point with band energies, 3 runs (spin-polarised, cell with vacuum): from 79 s (60 atoms, 12 k-points, bands at 29 k-points) to 2.8 min (100 atoms, 12 k-points, bands at 22 k-points) on 16 vCPUs (AMD EPYC), summing to 5.6 min.", "r²SCAN+U single point with band energies, 2 runs (20 atoms, bands at 1 k-point, spin-polarised): 26 s (24 k-points) and 32 s (36 k-points) on 4 vCPUs (Intel Xeon).", "HSE06 single point (20 atoms, 24 k-points, spin-polarised): 56 s on 16 vCPUs (Intel Xeon).", "HSE06 single point, 3 runs (spin-polarised, cell with vacuum): from 33 min (40 atoms, 6 k-points) to 85 min (60 atoms, 6 k-points) on 16 vCPUs, summing to 2.7 h.", "Together these used 59 vCPU-hours.", "These runs were for 3 cuts of its faces together."]}}